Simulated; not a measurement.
{"formula": "Cs2MgInSb2", "space_group": "Ibam", "property": "Bader charges", "method": {"name": "r²SCAN+rVV10, with Bader's analysis of the density", "program": "our DFT code", "known_error": "In our tests on over 100 crystals, our DFT code's and VASP's mean charges of an element differed by 0.01 e in the median, and by about 0.3 e at most, in perchlorates, where our DFT code's match a calculation with all the electrons."}, "notes": ["A Bader charge is not an oxidation state: in a salt it's usually smaller, and in an alloy it also counts how the atoms share the space.", "Our own script averages the atoms' charges, and gives any maximum of the density on a bond between two like atoms of a non-metal or metalloid to those atoms.", "Electrons between the atoms, as in an electride, count as an atom's unless the density has a maximum there.", "The values leave out spin–orbit coupling."], "structure": {"cell": {"a": 7.242, "b": 17.13, "c": 7.262}, "sites": [["Cs", "8j", 0.238, 0.3258, 0], ["Mg", "4a", 0, 0, 0.25], ["In", "4b", 0.5, 0, 0.25], ["Sb", "8j", 0.236, 0.0908, 0]], "relaxed_in": "r²SCAN+rVV10", "starting_structure": "a calculated one from the Alexandria database"}, "values": {"mean_charges_e": {"Cs": 0.68, "Mg": 1.49, "In": 0.25, "Sb": -1.55}, "mean_basin_volumes_Å3": {"Cs": 41.8, "Mg": 8.7, "In": 27.3, "Sb": 52.5}}, "ground_state": {"method": "r²SCAN+rVV10", "program": "our DFT code", "energy_above_hull_meV_per_atom": 59, "magnetic_order": "none"}, "run_times": {"this_property": ["Our DFT code, r²SCAN+rVV10 single point with Bader charges (12 atoms, 200 k-points): 14 s on 16 vCPUs (Intel Xeon)."]}}